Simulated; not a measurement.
{"formula": "Ra3AlO5", "space_group": "I4/mcm", "property": "electric field gradients and quadrupole couplings", "method": {"name": "r²SCAN", "program": "dft", "known_error": "In our tests on 74 crystals, none a known magnet or with a U, 83 quadrupole couplings lay typically 10% from the measured ones, but small ones can be far off, and in four salts with nearly degenerate d orbitals Fe's Mössbauer splittings were mostly 1.6 to 3 times too large."}, "notes": ["The gradients are for atoms at rest. Vzz is the tensor's principal value of largest size. A coupling is the size of eQVzz/h, for the isotope's tabulated quadrupole moment Q (Stone, IAEA, INDC(NDS)-0833, 2021). A site's number counts its element's sites in the structure's order.", "We haven't compared a gradient at Ra1 and Ra2 with measurement, so the known error doesn't cover it.", "The gradients are those of the magnetic state, whose order, uneven filling of the orbitals or slight distortion can give a site a gradient or an asymmetry that the structure's symmetry forbids. Where it makes a site's atoms differ, the largest is given. An NQR line leaves out the hyperfine field of that order, which would split it.", "The values leave out spin–orbit coupling.", "The remaining notes are on the crystal's structure and ground state.", "Nearly all the compounds of Ra from which the hull is built are copies of like elements' compounds, so a missing competing phase is likelier than usual.", "r²SCAN can give a metal moments that are too large, or that the real one lacks, and can choose the wrong order."], "caution": "The crystal's structure or ground state is in some doubt; see the notes after the results.", "values": {"sites": {"Ra1": {"Vzz_1e21_V_per_m2": -0.04}, "Ra2": {"Vzz_1e21_V_per_m2": 6.64, "asymmetry": 0.57}, "Al": {"Vzz_1e21_V_per_m2": -1.15, "asymmetry": 0.0, "Vzz_axis": "along c", "isotope": "27Al", "quadrupole_coupling_size_MHz": 4.06, "highest_NQR_line_MHz": 1.22}, "O1": {"Vzz_1e21_V_per_m2": -4.54, "asymmetry": 0.0, "isotope": "17O", "quadrupole_coupling_size_MHz": 2.81, "highest_NQR_line_MHz": 0.844}, "O2": {"Vzz_1e21_V_per_m2": 2.45, "asymmetry": 0.12, "isotope": "17O", "quadrupole_coupling_size_MHz": 1.52, "highest_NQR_line_MHz": 0.454}}}, "structure": {"cell": {"a": 7.445, "c": 11.885}, "sites": [["Ra", "4a", 0, 0, 0.25], ["Ra", "8h", 0.1779, 0.6779, 0], ["Al", "4b", 0, 0.5, 0.25], ["O", "4c", 0, 0, 0], ["O", "16l", 0.1314, 0.6314, 0.343]], "relaxed_in": "r²SCAN", "starting_structure": "a guess, made by putting other elements into another crystal's structure, with its cell estimated from like compounds, by learned potentials and a fit to DFT's volumes"}, "ground_state": {"method": "r²SCAN", "program": "dft", "energy_above_hull_meV_per_atom": 48, "magnetic_order": "ferromagnetic"}, "notes_on_the_results": {"notes": ["By Löwdin's projections, Al's p orbital along the axis of Vzz holds 0.45 electrons, and the two across it 0.44 each on average. These counts move charge from anions to cations, so they compare only between sites with like neighbours, and to about 0.03 electron. In our tests an imbalance of under 0.2 electron followed the gradient poorly.", "At Ra1, Ra2, O1 and O2, a coarser mesh of k-points may change the gradient by up to a quarter, or by 0.04 × 10²¹ V/m² where it is small.", "At Ra1 the asymmetry comes out as 0.00. Only Vzz is given as a value, and it shows only that the gradient is near zero, since in a metal so small a one may be mostly the k-mesh's noise.", "The remaining notes are on the crystal's structure and ground state.", "The crystal's carriers and moments are those of holes in its anions' p bands. A functional without exact exchange spreads such holes too far, and so can a hybrid on the same symmetric structure. A real crystal would probably trap them, on single anions or in bonds between two, and not be a magnetic metal."]}, "run_times": {"this_property": ["r²SCAN single point with electric field gradients, 2 runs (18 atoms, spin-polarised): 46 s (7×7×7 k-mesh) and 73 s (600 k-points) on 16 vCPUs (Intel Xeon).", "r²SCAN single point (18 atoms, 400 k-points, spin-polarised): 68 s on 16 vCPUs (Intel Xeon).", "Together these used 50 vCPU-minutes."]}}